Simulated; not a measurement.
{"formula": "Ag2SiSe3", "space_group": "Cc", "property": "Seebeck coefficient against doping and temperature", "of": {"carriers": "holes"}, "method": {"name": "Boltzmann equation at a constant relaxation time, on HSE06's bands with spin–orbit coupling, as our own script fitted them to its levels and r²SCAN's", "program": "The DFT code and BoltzTraP2 26.3.1", "known_error": "In our only tests with gaps over 1 eV in r²SCAN, on three oxides and TiCoSb, whose gaps reach 2.2 eV, it fell short of all 14 measured coefficients, typically by a third."}, "notes": ["BoltzTraP2 interpolated the bands from 288 k-points that symmetry leaves distinct, and misses further points near the edges by about 1 meV.", "Each mass is that of one parabolic band with as many holes and the same conductivity or Seebeck coefficient.", "The values without an axis are for grains of all orientations side by side. In so low a symmetry the axes are the conductivity's principal ones, which are found anew at each doping and temperature.", "While one sign of carrier conducts, the coefficient depends on how the relaxation time changes with energy, and not on its length. The second set of values has scattering in proportion to the density of states, which in doped crystals missed measurements by more, nearly always falling short, and sometimes had the wrong sign.", "The highest power factor is sought among the dopings of 10¹⁷ to 10²¹ per cm³ that give the coefficient the carriers' own sign, and leave the Fermi level within 0.5 eV of the gap.", "Doping only moves the Fermi level in the static crystal's bands, which is crude at 10²¹ per cm³. Phonon drag and polarons are left out, and whether the crystal can be so doped or so heated isn't calculated.", "The remaining notes are on the crystal's structure and ground state.", "r²SCAN+rVV10 puts Cu's and Ag's filled d levels too high, so such a compound's gap is typically 0.6 to 1.1 eV too narrow, and can close."], "caution": "The crystal's structure or ground state is in some doubt; see the notes after the results.", "structure": {"cell": {"a": 6.525, "b": 12.855, "c": 6.593, "beta": 91.05}, "sites": [["Ag", "4a", 0.1171, 0.1327, 0.1661], ["Ag", "4a", 0, 0.2659, 0.5], ["Si", "4a", 0.5052, 0.0734, 0.5328], ["Se", "4a", 0.1658, 0.439, 0.3517], ["Se", "4a", 0.1146, 0.2755, 0.8966], ["Se", "4a", 0.1638, 0.0666, 0.5377]], "relaxed_in": "r²SCAN+rVV10", "starting_structure": "a calculated one from the Open Quantum Materials Database"}, "values": {"net_doping_per_cm3": [1e+18, 1e+19, 1e+20, 1e+21], "seebeck_coefficient_microvolt_per_K": {"300 K": [651, 453, 262, 91], "600 K": [725, 527, 329, 134], "900 K": [756, 558, 360, 161]}, "seebeck_coefficient_with_scattering_by_density_of_states_microvolt_per_K": {"300 K": [553, 357, 177, 76], "600 K": [678, 480, 286, 117], "900 K": [727, 529, 332, 142]}, "seebeck_coefficient_by_axis_microvolt_per_K": {"best conducting": {"300 K": [662, 465, 273, 99], "600 K": [730, 532, 334, 135], "900 K": [755, 557, 358, 156]}, "second": {"300 K": [616, 419, 228, 87], "600 K": [709, 511, 315, 129], "900 K": [758, 560, 363, 173]}, "third": {"300 K": [661, 464, 272, 70], "600 K": [724, 526, 327, 136], "900 K": [758, 559, 361, 164]}}, "conductivity_over_relaxation_time_1e18_per_ohm_m_s": {"300 K": [0.017, 0.17, 1.6, 13], "600 K": [0.013, 0.13, 1.2, 11], "900 K": [0.01, 0.1, 0.99, 8.7]}, "conductivity_over_relaxation_time_by_axis_1e18_per_ohm_m_s": {"best conducting": {"300 K": [0.029, 0.29, 2.8, 24], "600 K": [0.023, 0.23, 2.3, 20], "900 K": [0.019, 0.19, 1.8, 16]}, "second": {"300 K": [0.013, 0.13, 1.1, 7.5], "600 K": [0.0075, 0.075, 0.72, 5.8], "900 K": [0.0058, 0.058, 0.57, 5.0]}, "third": {"300 K": [0.009, 0.09, 0.89, 6.7], "600 K": [0.0069, 0.069, 0.68, 5.7], "900 K": [0.0055, 0.055, 0.55, 4.8]}}, "fermi_level_below_the_valence_band_top_eV": {"300 K": [-0.12, -0.06, 0.0, 0.09], "600 K": [-0.32, -0.2, -0.08, 0.07], "900 K": [-0.53, -0.35, -0.17, 0.03]}, "conductivity_mass_in_electron_masses": {"300 K": [1.7, 1.7, 1.7, 2.2], "600 K": [2.2, 2.3, 2.3, 2.7], "900 K": [2.8, 2.8, 2.9, 3.2]}, "seebeck_mass_in_electron_masses": {"300 K": [3.4, 3.4, 3.5, 3.2], "600 K": [3.0, 3.0, 3.0, 2.6], "900 K": [2.6, 2.6, 2.5, 2.3]}, "highest_power_factor_over_relaxation_time_1e10_W_per_m_K2_s": {"300 K": 15, "600 K": 21, "900 K": 23}, "doping_at_that_power_factor_per_cm3": {"300 K": 4e+20, "600 K": 5e+20, "900 K": 7e+20}, "seebeck_coefficient_at_that_power_factor_microvolt_per_K": {"300 K": 161, "600 K": 186, "900 K": 191}, "gap_of_these_bands_eV": 1.98}, "ground_state": {"method": "r²SCAN+rVV10", "program": "dft", "energy_above_hull_meV_per_atom": 10, "magnetic_order": "none"}, "notes_on_the_results": {"notes": ["The bands are r²SCAN's, corrected by a fit to HSE06's own levels at 40 k-points. Near the edges the fit misses a point that is left out of it by about 6 meV, on average.", "The bands have a gap of 1.98 eV, against a gap of 1.49 eV in r²SCAN with spin–orbit coupling.", "Within 0.3 eV of their top, the valence bands have maxima at a point near k = (0.43, 0, 0.02) (2 valleys), at the zone-boundary point k = (0.5, 0.5, −0.5) (2 valleys, in one spin–orbit branch, 0.06 eV lower) and at a point near k = (0.53, 0, 0.35) (2 valleys, in one spin–orbit branch, 0.25 eV lower). Here k is in the reciprocal axes of the conventional cell. Valleys with a barrier of under 15 meV between them count as one. Where the coupling parts the spins, a valley that is named for a point may lie beside it.", "The remaining notes are on the crystal's structure and ground state.", "The crystal's relaxation moved far from the starting structure."]}, "run_times": {"this_property": ["r²SCAN single point, 2 runs (12 atoms): 12 s (36 k-points) and 37 s (144 k-points) on 4 vCPUs (AMD EPYC).", "r²SCAN single point with band energies (12 atoms, 36 k-points, bands at 92 k-points): 15 s on 16 vCPUs (AMD EPYC).", "r²SCAN single point with band energies (12 atoms, 36 k-points, bands at 30 k-points): 27 s on 4 vCPUs (AMD EPYC).", "r²SCAN+SOC single point with band energies, 9 runs (12 atoms, 36 k-points): from 22 s (bands at 5 k-points) to 2.4 min (bands at 88 k-points) on 16 vCPUs (Intel Xeon), summing to 8.0 min.", "Gaussian-process model of a hybrid's correction to the bands, 3 runs: 2 to 3 s each on 4 vCPUs (AMD EPYC), summing to 7 s.", "HSE06+SOC single point with band energies, 5 runs (12 atoms, 3×3×3 k-mesh, bands at 6 k-points, light settings): 2.2 to 4.2 min each on 32 vCPUs (Intel Xeon), summing to 16 min.", "BoltzTraP2, band interpolation and Boltzmann transport (12 atoms, 14 bands, 288 irreducible k-points): 14 s on 4 vCPUs (AMD EPYC).", "BoltzTraP2, band interpolation and search for valleys (12 atoms, 14 bands, 288 irreducible k-points): 9 s on 4 vCPUs (AMD EPYC).", "Together these used 11 vCPU-hours."]}}